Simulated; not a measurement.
{"formula": "AmZn5", "space_group": "P6/mmm", "property": "plasma frequency and Fermi velocity", "method": {"name": "r²SCAN", "program": "The DFT code and BoltzTraP2 26.3.1", "known_error": "In our tests on 28 metals, its plasma frequencies missed the measured ones by 13% in the median and were mostly too high, most of all in the magnets Fe and FeSn, at 1.7 and 2.6 times the measured."}, "notes": ["BoltzTraP2 interpolated the bands from 8762 irreducible k-points. The sums over the Fermi surface are at 300 K, without spin–orbit coupling. The plasma frequency is Drude's, unscreened. All electrons are taken to have one mean free path λ, which isn't calculated. Correlations that make electrons heavier are left out.", "In reality an actinide's 5f bands are much changed by spin–orbit coupling and by correlation, which are left out, so these figures are only a rough guide wherever those bands reach the Fermi level.", "These are the figures of the magnetic order that is given, and can change much with that order.", "The remaining notes are on the crystal's structure and ground state.", "Nearly all the compounds of Am from which the hull is built are copies of like elements' compounds, so a missing competing phase is likelier than usual.", "A partly filled 5f shell has several states in r²SCAN, and a calculation can end in one that is up to 0.1 eV per atom above the lowest, with another gap and another ranking of the magnetic orders. In our tests, r²SCAN's volumes for metals with moments on americium ran from 4 to 15% too large. In our tests against measurement, r²SCAN bound trivalent americium too weakly, by about 0.8 eV for each Am atom, and tetravalent by 0.4. So it can make americium divalent where it really isn't.", "The ground state's moments on americium are the spins alone, without the orbital moments that spin–orbit coupling brings. In trivalent americium, the usual kind, the orbital moment cancels the spin, so americium may really have no moment.", "DFT can miss strong correlation in the 5f bands of americium, so the real states at the Fermi level may be quite different.", "r²SCAN can give a metal moments that are too large, or that the real one lacks, and can choose the wrong order."], "caution": "The crystal's structure or ground state is in some doubt; see the notes after the results.", "values": {"plasma_frequency_eV": 4.19, "rms_fermi_velocity_1e5_m_per_s": 5.26, "resistivity_times_mean_free_path_1e-16_ohm_m2": 15.8, "lowest_plasma_frequency_eV": 3.97, "highest_plasma_frequency_eV": 4.3, "resistivity_times_mean_free_path_along_best_axis_1e-16_ohm_m2": 15.1, "resistivity_times_mean_free_path_along_worst_axis_1e-16_ohm_m2": 17.4}, "structure": {"cell": {"a": 5.334, "c": 4.204}, "sites": [["Am", "1a", 0, 0, 0], ["Zn", "2c", "1/3", "2/3", 0], ["Zn", "3g", 0.5, 0, 0.5]], "relaxed_in": "r²SCAN", "starting_structure": "a guess, made by putting other elements into another crystal's structure, with its cell estimated from like compounds, by learned potentials and a fit to DFT's volumes"}, "ground_state": {"method": "r²SCAN", "program": "dft", "energy_above_hull_meV_per_atom": 0, "magnetic_order": "antiferromagnetic"}, "notes_on_the_results": {"notes": ["The plasma frequency is 4.30 eV in the ab plane and 3.97 along c, with a root mean square of 4.19. On their own k-mesh, these sums have 0.42 states per eV and atom at the Fermi level.", "The resistivity times λ is 15.1 × 10⁻¹⁶ Ω m² in the ab plane and 17.4 along c, with a harmonic mean of 15.8.", "The remaining notes are on the crystal's structure and ground state.", "A non-collinear magnetic order, of which none was calculated, is likely to be lower.", "In its magnetic order, a distortion strains the crystal by up to 0.5% and shifts atoms by up to 0.02 Å, which is averaged out in the structure that is given.", "Spin–orbit coupling takes the ground state's density of states at the Fermi level from 0.41 to 0.55 per eV per atom."]}, "run_times": {"this_property": ["r²SCAN single point with band energies, 22 runs (12 atoms, 500 k-points, spin-polarised): from 24 s (bands at 71 k-points) to 1.8 min (bands at 974 k-points) on 16 vCPUs (AMD EPYC), summing to 24 min.", "BoltzTraP2, band interpolation and Boltzmann transport, 5 runs (12 atoms, 14 bands): from 6 s (71 irreducible k-points) to 58 s (3,084 irreducible k-points) on 4 vCPUs (AMD EPYC), summing to 99 s.", "BoltzTraP2, band interpolation and Boltzmann transport (12 atoms, 14 bands, 8,762 irreducible k-points): 4.7 min on 32 vCPUs (AMD EPYC).", "Together these used 9.0 vCPU-hours."]}}